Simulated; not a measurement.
{"property": "hyperfine couplings of a paramagnetic defect, as ESR and ENDOR would see them", "host": "bulk hexagonal BN", "formula": "BN", "defect": "Mg on a site of B next to a vacancy of N", "symbol": "Mg_B–v_N", "charge": -1, "spin_S": "1/2", "method": "Every coupling is calculated by DFT, and not measured, in the plane-wave PAW program VASP 6.6.1 (a patched build), with the tensors as in Szász, Hornos, Marsman and Gali (Phys. Rev. B 88, 075202). Each is under its method's name: the screened hybrid HSE06; DD-PBE0, an unscreened hybrid with a share of 1/ε∞ = 0.262 of exact exchange (with ε∞ from r²SCAN in our DFT code); the meta-GGA r²SCAN; or the GGA PBEsol. With less exact exchange a trapped carrier tends to spread further. The cell has 168 sites, on the measured lattice (Wyckoff, Crystal Structures, volume 1, 1963), with the Γ point alone, a cutoff of 405 eV and the PAW files B, Mg_pv and N. The starting structure and the spin came from an earlier search over sites, shapes and spins, in r²SCAN and HSE06 in our DFT code. HSE06 relaxed it at that spin, aiming at forces under 0.05 eV/Å. Each method was then made self-consistent at that one structure and spin, from HSE06's orbitals. The contact term includes VASP's perturbative term for the core's polarisation at B and N, which VASP finds with a GGA's potential in every method. It leaves out the frozen core's polarisation at Mg. The calculation is scalar-relativistic, with no spin–orbit coupling, and so has no g shift and no orbital term. It has no vibrations either. Nuclear spins, moments and abundances are from EasySpin's table, after Stone (IAEA INDC(NDS)-0658 and 0650).", "lab_check": "For nuclei other than transition-metal guests' own, the method passed its check against 73 measured couplings of 45 centres: HSE06's median error in a coupling's size was 7%, with 65 within 30%. DD-PBE0's was 7%, r²SCAN's 10% and PBEsol's 19%. HSE06's median error in 16 measured quadrupole couplings' sizes was 8%, and 58 of 71 centres had the point group of their source's model. Signs weren't checked, and many of the measured values were read from abstracts or from others' tables. Another 8 measured centres have no finished calculation.", "known_error": "In tests in HSE06 on a few centres, the largest coupling of the atom with the most spin changed by up to 7% in a cell twice as large (5 centres, in SiC, AlN, Si₃N₄ and HfO₂), by up to 3% with a higher cutoff and finer grids (9 centres), and by under 1% when relaxed further (10). In the first two of those tests, weaker couplings changed by up to 11% and 6%. All of those were at the Γ point. For five more centres in smaller cells of InGaZnO₄, In₂O₃ and ZnO, three of them at a mean-value point, the higher cutoff and finer grids changed none by over 4%. In narrower gaps the spin reaches further, and the errors are larger: for Se⁺ in Si, in PBEsol, 512 sites on a mesh changed the nearest Si's coupling by about 20%, and a weaker one by over a factor of two. Each PAW file was tested on a few small radicals or free ions, against all-electron X2C in PySCF in the same functional, with the coupling's operator by our own code. Each isotope below has VASP's error in a for the worst test with s-like spin, and for the worst with pure p or d spin, whose a comes from polarisation alone, where there was such a test. Those errors are percentages of the all-electron HSE06 value, and a positive one lies on the side away from zero. With p or d spin, much of r²SCAN's and PBEsol's difference from HSE06 in a is this error in the core's treatment, so b and the atoms' spins compare the functionals more fairly. The field gradients weren't tested in that way. Quadrupole couplings of B, Zn, Ga, Ge and In may be somewhat off. Searching 61 defects again, with three times the random moves, found a lower state at 7 of their 183 stable charges (4%).", "definitions": "Couplings are for H = S·A·I, with the state's whole spin S, and include the sign of the isotope's magnetic moment. The isotropic part a is the contact term. The axial part b is half of the dipolar principal value of largest size, so an axial tensor has a + 2b along its axis and a − b across it. At g = 2, 28.0 MHz splits a line by 1 mT. Vzz is the electric field gradient's principal value of largest size, and η is |Vxx − Vyy|/|Vzz|. In the methods other than HSE06, b and Vzz are from the principal values whose axes lie nearest to HSE06's. An atom's spin is the net spin, in electrons, of all the space that is nearer to it than to any other atom, so a vacancy's is shared among its neighbours. The parts by angular momentum are those within its PAW sphere, which misses much of a diffuse orbital and can take in some of a neighbour's. Places are in Å from the defect's middle. They and the axes are in the Cartesian frame of the primitive cell below. A small v is a vacancy.", "structure_in_HSE06": {"in_words": "One Mg lies 0.98 Å from a 3-fold site of B, with 3 N at 1.91 to 2.34 Å and 2 B at 2.36 Å. A 3-fold site of N is empty, 1.48 Å from the Mg.", "atoms_as_element_x_y_z_spin": ["Mg -0.50 0.29 0.46 0.09", "B 0.63 -1.52 -0.53 0.29", "B 1.65 0.25 -0.52 0.29", "N -0.78 2.06 -0.19 0.00", "N -2.12 -0.30 -0.35 0.00"]}, "spin_on_all_atoms_by_element": {"HSE06": {"B": 0.75, "Mg": 0.09, "N": 0.16}, "DD-PBE0": {"B": 0.75, "Mg": 0.09, "N": 0.16}, "r²SCAN": {"B": 0.77, "Mg": 0.08, "N": 0.15}, "PBEsol": {"B": 0.74, "Mg": 0.08, "N": 0.18}}, "isotopes": {"²⁵Mg": {"I": "5/2", "γ/2π_MHz/T": -2.608, "Q_barn": 0.199, "natural_abundance_percent": 10.0, "tests_on_radicals": {"with s-like spin": {"all_electron_a_in_HSE06_MHz": -177, "VASP's_error_percent": {"HSE06": 0, "r²SCAN": -6, "PBEsol": 0}}, "VASP's_error_in_b_in_HSE06_percent": 1}}, "¹¹B": {"I": "3/2", "γ/2π_MHz/T": 13.663, "Q_barn": 0.04059, "natural_abundance_percent": 80.1, "tests_on_radicals": {"with s-like spin": {"all_electron_a_in_HSE06_MHz": 375, "VASP's_error_percent": {"HSE06": 1, "r²SCAN": 2, "PBEsol": 4}}, "with pure p spin": {"all_electron_a_in_HSE06_MHz": -22.0, "VASP's_error_percent": {"HSE06": 99, "r²SCAN": -81, "PBEsol": 5}}, "VASP's_error_in_b_in_HSE06_percent": 2}}, "¹⁴N": {"I": "1", "γ/2π_MHz/T": 3.078, "Q_barn": 0.02044, "natural_abundance_percent": 99.632, "tests_on_radicals": {"with s-like spin": {"all_electron_a_in_HSE06_MHz": 127, "VASP's_error_percent": {"HSE06": 2, "r²SCAN": 13, "PBEsol": 5}}, "with pure p spin": {"all_electron_a_in_HSE06_MHz": 26.2, "VASP's_error_percent": {"HSE06": 6, "r²SCAN": 67, "PBEsol": 22}}, "VASP's_error_in_b_in_HSE06_percent": 3}}}, "about_the_shells": "No symmetry was imposed on the runs. The approximate point group has those of the crystal's operations that keep the nearby atoms within 0.07 Å (0.2 Å in a flexible network, if its bonds match), and the main spins and their couplings within 15%, in HSE06 or on a mesh if one was run. Spins and tensors are averaged over it, since the supercell and its k-point often have less symmetry than the defect. Where they split like nuclei by more than that, the group found is too low. A shell is the nuclei of one element that lie about as far from the defect's middle and whose principal values match within about 5% of the largest, by symmetry or by chance. Its values are their mean, and its place, neighbours and axis are those of one of them. Only the defect's own atoms, those with the most spin and the most strongly coupled are given, and none that lies nearly as close to the defect's image in the next cell. The values are for one frozen structure, whose spin can be gathered on fewer atoms than ESR finds. A real centre that hops or tunnels between like distortions shows their average, and one on another of the host's sites may differ.", "approximate_point_group": "Cs", "shells": [{"nucleus": "²⁵Mg", "count": 1, "role": "the defect's own", "place_Å": "-0.50 0.29 0.46", "from_the_nearest_atom_with_the_most_spin_Å": 2.36, "neighbours": "3 N at 1.91 to 2.34 Å", "spin_on_each_atom": {"HSE06": 0.089, "DD-PBE0": 0.089, "r²SCAN": 0.083, "PBEsol": 0.081}, "spin_in_its_sphere_in_HSE06": {"s": 0.013, "p": 0.01, "d": 0.002}, "isotropic_a_MHz": {"HSE06": -30.0, "DD-PBE0": -30.3, "r²SCAN": -26.8, "PBEsol": -27.7}, "axial_b_MHz": {"HSE06": -1.73, "DD-PBE0": -1.74, "r²SCAN": -1.79, "PBEsol": -1.49}, "principal_values_in_HSE06_MHz": [-33.5, -28.4, -28.2], "axis_of_b_in_HSE06": "0.79 -0.46 0.40", "quadrupole_coupling_eQVzz/h_MHz": {"HSE06": 17.8, "DD-PBE0": 17.8, "r²SCAN": 18.0, "PBEsol": 17.3}, "η_in_HSE06": 0.26}, {"nucleus": "¹¹B", "count": 2, "role": "the one with the most spin in HSE06", "place_Å": "0.63 -1.52 -0.53", "neighbours": "2 N at 1.46 to 1.55 Å", "spin_on_each_atom": {"HSE06": 0.285, "DD-PBE0": 0.286, "r²SCAN": 0.29, "PBEsol": 0.262}, "spin_in_its_sphere_in_HSE06": {"s": 0.009, "p": 0.117}, "isotropic_a_MHz": {"HSE06": 16.4, "DD-PBE0": 16.4, "r²SCAN": 34.4, "PBEsol": 15.0}, "core's_part_of_a_in_HSE06_MHz": -22.1, "axial_b_MHz": {"HSE06": 16.7, "DD-PBE0": 16.8, "r²SCAN": 18.1, "PBEsol": 15.4}, "principal_values_in_HSE06_MHz": [49.9, -1.28, 0.55], "axis_of_b_in_HSE06": "-0.04 -0.16 0.99", "quadrupole_coupling_eQVzz/h_MHz": {"HSE06": 2.06, "DD-PBE0": 2.07, "r²SCAN": 1.93, "PBEsol": 1.92}, "η_in_HSE06": 0.33}, {"nucleus": "¹¹B", "count": 1, "place_Å": "3.05 -1.74 -0.48", "from_the_nearest_atom_with_the_most_spin_Å": 2.42, "neighbours": "3 N at 1.43 Å", "spin_on_each_atom": {"HSE06": 0.044, "DD-PBE0": 0.044, "r²SCAN": 0.044, "PBEsol": 0.045}, "spin_in_its_sphere_in_HSE06": {"s": 0.002, "p": 0.027}, "isotropic_a_MHz": {"HSE06": 3.75, "DD-PBE0": 3.9, "r²SCAN": 6.64, "PBEsol": 2.92}, "core's_part_of_a_in_HSE06_MHz": -5.23, "axial_b_MHz": {"HSE06": 3.08, "DD-PBE0": 3.07, "r²SCAN": 3.03, "PBEsol": 3.28}, "principal_values_in_HSE06_MHz": [9.91, 1.29, 0.06], "axis_of_b_in_HSE06": "0.04 -0.02 1.00", "quadrupole_coupling_eQVzz/h_MHz": {"HSE06": 3.6, "DD-PBE0": 3.62, "r²SCAN": 3.64, "PBEsol": 3.34}, "η_in_HSE06": 0.03}, {"nucleus": "¹⁴N", "count": 1, "place_Å": "-0.75 0.43 2.78", "from_the_nearest_atom_with_the_most_spin_Å": 4.09, "neighbours": "3 B at 1.47 Å and 1 Mg at 2.34 Å", "spin_on_each_atom": {"HSE06": 0.01, "DD-PBE0": 0.01, "r²SCAN": 0.01, "PBEsol": 0.011}, "spin_in_its_sphere_in_HSE06": {"s": 0.001, "p": 0.006}, "isotropic_a_MHz": {"HSE06": 3.74, "DD-PBE0": 3.74, "r²SCAN": 3.83, "PBEsol": 3.59}, "core's_part_of_a_in_HSE06_MHz": -0.43, "axial_b_MHz": {"HSE06": 0.57, "DD-PBE0": 0.57, "r²SCAN": 0.59, "PBEsol": 0.57}, "principal_values_in_HSE06_MHz": [4.88, 3.2, 3.15], "axis_of_b_in_HSE06": "-0.32 0.19 0.93", "quadrupole_coupling_eQVzz/h_MHz": {"HSE06": 0.15, "DD-PBE0": 0.15, "r²SCAN": 0.15, "PBEsol": 0.18}, "η_in_HSE06": 0.67}, {"nucleus": "¹⁴N", "count": 2, "place_Å": "0.50 -1.74 2.93", "from_the_nearest_atom_with_the_most_spin_Å": 3.48, "neighbours": "3 B at 1.44 to 1.45 Å", "spin_on_each_atom": {"HSE06": 0.015, "DD-PBE0": 0.015, "r²SCAN": 0.015, "PBEsol": 0.015}, "spin_in_its_sphere_in_HSE06": {"s": 0.001, "p": 0.006}, "isotropic_a_MHz": {"HSE06": 2.72, "DD-PBE0": 2.74, "r²SCAN": 3.15, "PBEsol": 2.38}, "core's_part_of_a_in_HSE06_MHz": -0.45, "axial_b_MHz": {"HSE06": 0.59, "DD-PBE0": 0.59, "r²SCAN": 0.68, "PBEsol": 0.55}, "principal_values_in_HSE06_MHz": [3.89, 2.15, 2.11], "axis_of_b_in_HSE06": "-0.04 -0.29 0.96", "quadrupole_coupling_eQVzz/h_MHz": {"HSE06": -0.14, "DD-PBE0": -0.16, "r²SCAN": -0.08, "PBEsol": 0.1}, "η_in_HSE06": 0.51}, {"nucleus": "¹⁴N", "count": 2, "place_Å": "-0.70 -2.31 -0.52", "from_the_nearest_atom_with_the_most_spin_Å": 1.55, "neighbours": "3 B at 1.46 to 1.55 Å", "spin_on_each_atom": {"HSE06": 0.019, "DD-PBE0": 0.019, "r²SCAN": 0.017, "PBEsol": 0.021}, "spin_in_its_sphere_in_HSE06": {"p": 0.007}, "isotropic_a_MHz": {"HSE06": -1.58, "DD-PBE0": -1.6, "r²SCAN": -0.02, "PBEsol": -1.79}, "core's_part_of_a_in_HSE06_MHz": -0.69, "axial_b_MHz": {"HSE06": 1.19, "DD-PBE0": 1.2, "r²SCAN": 1.11, "PBEsol": 1.21}, "principal_values_in_HSE06_MHz": [-2.88, -2.67, 0.81], "axis_of_b_in_HSE06": "0.07 0.01 1.00", "quadrupole_coupling_eQVzz/h_MHz": {"HSE06": 1.15, "DD-PBE0": 1.16, "r²SCAN": 1.14, "PBEsol": 1.0}, "η_in_HSE06": 0.11}, {"nucleus": "¹⁴N", "count": 2, "place_Å": "1.79 -2.41 -0.50", "from_the_nearest_atom_with_the_most_spin_Å": 1.46, "neighbours": "3 B at 1.43 to 1.46 Å", "spin_on_each_atom": {"HSE06": 0.01, "DD-PBE0": 0.01, "r²SCAN": 0.007, "PBEsol": 0.012}, "spin_in_its_sphere_in_HSE06": {"s": -0.001, "p": -0.002}, "isotropic_a_MHz": {"HSE06": -2.24, "DD-PBE0": -2.27, "r²SCAN": -1.12, "PBEsol": -2.25}, "core's_part_of_a_in_HSE06_MHz": 0.06, "axial_b_MHz": {"HSE06": 0.44, "DD-PBE0": 0.44, "r²SCAN": 0.39, "PBEsol": 0.47}, "principal_values_in_HSE06_MHz": [-2.82, -2.54, -1.37], "axis_of_b_in_HSE06": "0.19 -0.38 0.91", "quadrupole_coupling_eQVzz/h_MHz": {"HSE06": -0.41, "DD-PBE0": -0.41, "r²SCAN": -0.46, "PBEsol": -0.52}, "η_in_HSE06": 0.28}, {"nucleus": "¹⁴N", "count": 2, "place_Å": "0.50 -1.74 -3.81", "from_the_nearest_atom_with_the_most_spin_Å": 3.28, "neighbours": "3 B at 1.44 to 1.45 Å", "spin_on_each_atom": {"HSE06": 0.009, "DD-PBE0": 0.009, "r²SCAN": 0.01, "PBEsol": 0.009}, "spin_in_its_sphere_in_HSE06": {"s": 0.001, "p": 0.004}, "isotropic_a_MHz": {"HSE06": 1.65, "DD-PBE0": 1.66, "r²SCAN": 1.99, "PBEsol": 1.45}, "core's_part_of_a_in_HSE06_MHz": -0.29, "axial_b_MHz": {"HSE06": 0.41, "DD-PBE0": 0.41, "r²SCAN": 0.48, "PBEsol": 0.37}, "principal_values_in_HSE06_MHz": [2.47, 1.25, 1.22], "axis_of_b_in_HSE06": "0.08 0.28 0.96", "quadrupole_coupling_eQVzz/h_MHz": {"HSE06": -0.14, "DD-PBE0": -0.15, "r²SCAN": -0.08, "PBEsol": 0.11}, "η_in_HSE06": 0.13}], "agreement_between_methods": {"about": "Each is against HSE06. The overlap is 1 − Σ|s − s′|/Σ(|s| + |s′|) over all atoms, and is 1 where their spins are the same. The counts and the mean are over the shells above that have a principal value of 5 MHz or more in HSE06, and the mean is of the changes' sizes, in the principal value whose axis lies nearest to that of HSE06's largest. DD-PBE0 has nearly HSE06's share of exact exchange in this host, so their agreement is little test.", "DD-PBE0": {"overlap_of_the_atoms'_spins": 1.0, "shells_with_the_same_sign_of_a": "3 of 3", "same_strongest_shell": true, "mean_change_in_the_largest_principal_value_percent": 1}, "r²SCAN": {"overlap_of_the_atoms'_spins": 0.98, "shells_with_the_same_sign_of_a": "3 of 3", "same_strongest_shell": true, "mean_change_in_the_largest_principal_value_percent": 26}, "PBEsol": {"overlap_of_the_atoms'_spins": 0.94, "shells_with_the_same_sign_of_a": "3 of 3", "same_strongest_shell": true, "mean_change_in_the_largest_principal_value_percent": 7}}, "host_crystal": {"space_group": "P6_3/mmc", "primitive_cell_Å": ["2.5040 0.0000 0.0000", "-1.2520 2.1685 0.0000", "0.0000 0.0000 6.6610"], "supercell_matrix": [[-2, 3, -1], [-2, 3, 1], [5, 3, -1]], "nearest_image_Å": 12.8}, "run_times": ["a rough start in PBEsol or PBEsol+U, an HSE06 relaxation, and the couplings in HSE06 and then in the three other methods, in VASP (167 atoms): 1,323 s on 16 vCPUs (Intel Xeon)."]}